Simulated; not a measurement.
{"formula": "CuFeRhS4", "space_group": "P4_122", "property": "effective masses", "method": {"name": "r²SCAN without spin–orbit coupling or phonons, as the bare bands' conductivity masses, averaged over each edge's carriers at 300 K", "program": "The DFT code and BoltzTraP2 26.3.1", "known_error": "We have no test on magnets, whose masses depend strongly on the functional."}, "notes": ["A carrier's mass is the harmonic mean over directions.", "The distance to the next band is the least at one k-point, among the states within 0.1 eV of the edge.", "The moments are held in their order, which a real crystal may have lost at 300 K. Another order, even of nearly the same energy, can halve or double a heavy mass.", "The remaining notes are on the crystal's structure and ground state.", "r²SCAN's large moments can open a gap in a chalcogenide or pnictide of Fe, Co or Ni that is really a metal, as FeSe is, though a real gap may also be over twice as wide.", "r²SCAN can choose the wrong magnetic order, or give one to a crystal that really has none."], "caution": "Some of these results are doubtful; see the notes after them.", "values": {"electron_mass_mₑ": 0.8, "electron_masses_by_direction_mₑ": {"in the ab plane": 0.66, "along c": 1.5}, "electron_density_of_states_mass_mₑ": 0.77, "effective_density_of_conduction_states_at_300_K_per_cm3": 1.7e+19, "conduction_bottom_at": "M", "distance_to_the_next_conduction_band_of_its_spin_eV": 0.04, "hole_mass_mₑ": 2.5, "hole_masses_by_direction_mₑ": {"in the ab plane": 2.9, "along c": 2.1}, "hole_density_of_states_mass_mₑ": 5.8, "effective_density_of_valence_states_at_300_K_per_cm3": 3.5e+20, "valence_top_at": "Γ", "distance_to_the_next_valence_band_of_its_spin_eV": 0.0}, "structure": {"cell": {"a": 6.868, "c": 9.714}, "sites": [["Cu", "4c", 0.2533, 0.2533, 0.375], ["Fe", "4a", 0, 0.2478, 0], ["Rh", "4b", 0.5, 0.2434, 0], ["S", "8d", 0.0126, 0.2439, 0.7625], ["S", "8d", 0.246, 0.476, 0.9928]], "relaxed_in": "r²SCAN", "starting_structure": "a calculated one from the Open Quantum Materials Database"}, "ground_state": {"method": "r²SCAN", "program": "dft", "energy_above_hull_meV_per_atom": 31, "magnetic_order": "antiferromagnetic"}, "notes_on_the_results": {"notes": ["The gap of these bands, 0.11 eV, is well under HSE06's, 0.19, but HSE06 can overstate the gaps of such compounds, so either may be the nearer.", "The real crystal may be a metal, without these band edges."]}, "run_times": {"this_property": ["r²SCAN single point with band energies, 9 runs (28 atoms, 96 k-points, spin-polarised): from 68 s (bands at 1 k-point) to 8.8 min (bands at 257 k-points) on 16 vCPUs (Intel Xeon), summing to 37 min.", "BoltzTraP2, band interpolation and Boltzmann transport (28 atoms, 22 bands, 505 irreducible k-points): 11 s on 4 vCPUs (AMD EPYC).", "Together these used 9.9 vCPU-hours."]}}